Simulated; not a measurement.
{"material": "Fm-3m SrF₂(111) on Pm-3m NiAl(111)", "what": "A dielectric film's permittivity, and the inverse capacitance of its ideal interface, calculated in r²SCAN+rVV10", "check_against_measurements": "The interface capacitance from this method failed its check against measurements, so it is only an ideal, abrupt interface's and shouldn't be taken for a real device's. On six measured capacitors it did worse than guessing, being about 60 m²/F too low for two of amorphous Al₂O₃, for which sapphire stood in, and from 7 too low to 9 too high for the others. The permittivities were far better than guessing, but also missed the bars that were set beforehand: the static one through a few crystals with soft modes, and the electronic one narrowly.", "cell": {"method": "Both lattices are from r²SCAN+rVV10 in VASP, and the electrode is strained to fit the film. This is the pair's smallest fit, whose faces needn't be those that would grow. The learned potential PET-MAD, with D3's dispersion, relaxed 32 placings and chose the endings and how the two lie. r²SCAN+rVV10 in our DFT code then relaxed the stack to 0.01 eV/Å, within any symmetry that it nearly had, and with the electrode's last 3 Å held where that potential left it. The DFT runs have no spin. It wasn't searched for unstable modes, and nothing tests whether the two would react.", "film": {"bulk_lattice_lengths_A": [5.774, 5.774, 5.774], "atoms": 21, "thickness_between_outer_atoms_A": 21.5, "plane_at_the_interface_before_relaxing": "1 F"}, "electrode": {"bulk_lattice_lengths_A": [2.857, 2.857, 2.857], "atoms": 12, "thickness_between_outer_atoms_A": 8.7, "plane_at_the_interface_before_relaxing": "1 Al", "strain_in_the_plane": "+1.0% and +1.0%"}, "shortest_distance_across": "1.88 Å, from the electrode's Al to the film's F"}, "definitions": "The permittivity is along the film's normal. For a film of thickness t, 1/C per area is t/(ε ε₀) plus this one interface's inverse capacitance, and a capacitor's other interface adds its own. t counts from where the film would begin if all its atoms had the density of its middle, and each Å by which that plane is moved into the film adds 11.29/ε m²/F. A negative value only means that the film acts thinner than t. The added oxide thickness is the same quantity in Å of SiO₂. The electrode's imperfect screening is included. A small part of that, the Fermi level's rise within its bands, was worked out from its levels outside the program. Here t counts from 0.96 Å above the electrode's highest atom. Our DFT code's own output counts t from the input's dielectric_boundary, midway between the two sides, and lacks that small part, so it prints another value.", "with_relaxed_ions": {"method": "r²SCAN+rVV10, on 7×7 k-points with 0.15 eV of Gaussian smearing. A charged sheet over the film draws in 3×10¹² electrons per cm², and the values come from a straight line through the potential's change in the film. The ions relax in its field, at 0 K, with the film free along its normal and in shear but clamped in its plane. Constant forces cancel those that the first relaxation left.", "program": "Our DFT code (PAW, 500 eV)", "known_error": "The permittivity was a median of 4% from measurements at room temperature, on 39 crystals, but four of the five measured above 30 came out 18 to 110% too high. The inverse capacitance failed its check, and in trials on about 40 stacks a thicker film, a tighter relaxation or an electrode's finer k-mesh moved it by up to 0.8 m²/F, but for one that then fell into another structure.", "errors_from_the_lines_bend_and_any_leak_alone": {"permittivity": 0.002, "inverse_capacitance_m2_per_F": 0.007}, "static_permittivity": 6.38, "inverse_interface_capacitance_m2_per_F": -0.3, "added_oxide_thickness_A": -0.1}, "with_frozen_ions": {"method": "r²SCAN+rVV10, on 7×7 k-points with 0.15 eV of Gaussian smearing. A charged sheet over the film draws in 3×10¹² electrons per cm², and the values come from a straight line through the potential's change in the film. The ions are frozen.", "program": "Our DFT code (PAW, 500 eV)", "known_error": "The permittivity was 5% too high on average, against 36 measured crystals. This inverse capacitance wasn't compared with measurements. A k-mesh twice as fine moved it by up to 0.3 m²/F on ten electrodes. VASP repeated it within 0.5 on five of the six stacks that had a value in both codes.", "warnings": ["Some of these results are doubtful; see the notes after them."], "errors_from_the_lines_bend_and_any_leak_alone": {"permittivity": 0.004, "inverse_capacitance_m2_per_F": 0.1}, "electronic_permittivity": 2.18, "inverse_interface_capacitance_m2_per_F": -1.0, "added_oxide_thickness_A": -0.3, "notes_on_the_results": {"warnings": ["The gate stack's results may be far off because 0.1% of the carriers leaked into the film. Try fewer carriers or a smaller smearing width. If the film atoms closest to the channel are conducting, move dielectric_boundary past them."]}}, "bulk_crystal": {"method": "The dielectric response of the film's bulk crystal in r²SCAN+rVV10, along the film's normal, at 0 K and in a fixed cell", "program": "our DFT code", "known_error": "Against measurements, the electronic value was 5% too high on average (41 crystals). The static one was a median of 5% off (43), but up to 60% too high where a mode is soft, and over three times too high in rutile.", "pressure_at_this_lattice_GPa": -0.4, "static_permittivity": 6.49, "electronic_permittivity": 2.18}, "structure": {"about": "As relaxed above. The first 21 atoms are the film's.", "cell_in_the_plane_A": [[4.083, 0.0], [-2.041, 3.536]], "symbols": "F Sr F F Sr F F Sr F F Sr F F Sr F F Sr F F Sr F Ni Al Ni Al Ni Al Ni Al Ni Al Ni Al", "positions_A": "0.00 2.36 38.00; -2.04 3.54 37.19; 2.04 1.18 36.35; 0.00 0.00 34.72; 2.04 1.18 33.88; 0.00 2.36 33.05; 2.04 1.18 31.38; 0.00 2.36 30.56; 0.00 0.00 29.73; 0.00 2.36 28.06; 0.00 0.00 27.24; 2.04 1.18 26.41; 0.00 0.00 24.74; 2.04 1.18 23.92; 0.00 2.36 23.09; 2.04 1.18 21.42; 0.00 2.36 20.60; 4.08 0.00 19.77; 0.00 2.36 18.10; 0.00 0.00 17.27; 2.04 1.18 16.54; 0.00 2.36 6.00; 0.00 0.00 6.51; 2.04 1.18 7.33; 0.00 2.36 8.25; 0.00 0.00 8.99; 2.04 1.18 9.81; 0.00 2.36 10.72; 0.00 0.00 11.44; 2.04 1.18 12.27; 0.00 2.36 13.25; 0.00 0.00 13.85; 2.04 1.18 14.65"}, "run_times": ["structure search with the learned potential PET-MAD and D3 (33 atoms): 76 s on 16 vCPUs (AMD EPYC).", "r²SCAN+rVV10 relaxation of the stack in our DFT code (33 atoms): 44 s on 16 vCPUs (AMD EPYC).", "r²SCAN+rVV10 gating of the stack with frozen ions in our DFT code (33 atoms): 52 s on 16 vCPUs (AMD EPYC).", "r²SCAN+rVV10 gating of the stack with relaxed ions in our DFT code (33 atoms): 207 s on 16 vCPUs (AMD EPYC).", "r²SCAN+rVV10 dielectric response of the bulk crystal in our DFT code (3 atoms): 11 s on 16 vCPUs (AMD EPYC)."]}